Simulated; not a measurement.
{"formula": "CrNi14Pt", "space_group": "P4/mmm", "property": "relaxed structure and formation energy", "method": {"name": "r²SCAN", "program": "dft", "known_error": "On magnetic metals in our tests, it missed measured formation enthalpies by 0.08 eV per atom and volumes by 2% on average. Its competing phases and elements may have used any of our builds. Put on one zero, their energies agreed within 0.13 meV per atom in nine of ten, but about one magnetic run in fifty ended in another state."}, "notes": ["A learned potential took the relaxation's first steps, and DFT finished it. No distortion of lower symmetry was looked for, except any that an order of spins or orbitals brings, so the crystal may be unstable against one.", "The values with spin–orbit coupling rest on a further run, with no atom moved and the spins started along c. All the others leave it out.", "The hull is built from a list of measured and predicted phases of these elements, in the same method. Most of those were relaxed by a learned potential and then loosely by DFT, which in a few left the potential's cell as it was.", "In our tests the cohesive energies of 22 transition metals missed by 0.4 eV per atom on average, and a compound carries its elements' errors in proportion.", "The states at the Fermi level are averaged over about 0.1 eV.", "A label such as Ni1 counts that element's sites, in the structure's order.", "The formation energy is relative to antiferromagnetic bcc Cr, ferromagnetic fcc Ni and fcc Pt.", "Our list of phases has no other structure of this formula, so none was compared.", "r²SCAN puts the magnetic metals Cr, Fe and Co too low in energy beside many of their compounds, so one that has been made can seem unstable, most of all where that element is among its competing phases. In our tests, the formation energies of CoSb, Co₂P, Zr₂Co, HfCo₂, FeGe, FeSi and Cr₃Si lay about 0.1 to 0.2 eV per atom above measured ones, but those of Pt's alloys with Cr or Fe (CrPt₃, FePt, FePt₃ and Fe₃Pt) lay about as far below.", "r²SCAN can give a metal moments that are too large, or that the real one lacks, and can choose the wrong order."], "values": {"formation_energy_eV_per_atom": 0.004, "energy_above_hull_meV_per_atom": 64, "cohesive_energy_eV_per_atom": 4.64, "band_gap_eV": 0.0, "states_at_fermi_level_per_eV_per_atom": 1.19, "unenhanced_sommerfeld_coefficient_mJ_per_K2_per_mol_of_atoms": 2.8, "density_g_per_cm3": 10.02, "volume_Å3_per_atom": 11.07, "magnetic_order": "ferromagnetic", "kind_of_order_is_decided_in_this_method": true, "net_moment_μB_per_formula_unit": 13.61, "formation_energy_with_spin_orbit_eV_per_atom": 0.004, "band_gap_with_spin_orbit_eV": 0.0, "states_at_fermi_level_with_spin_orbit_per_eV_per_atom": 1.2, "dimensions_of_bonding": 3, "is_polar": false, "nearest_neighbours_Å": {"Ni–Ni": 2.45, "Cr–Ni": 2.5, "Ni–Pt": 2.5}, "neighbours": {"Cr": "12 Ni (4 at 2.50 and 8 at 2.54 Å) [cuboctahedron]", "Ni1, Ni2 and Ni3": "12 Ni at 2.45 to 2.50 Å [cuboctahedron]", "Ni4": "2 Cr at 2.50 Å, 2 Pt at 2.50 Å and 8 Ni at 2.55 Å [cuboctahedron]", "Ni5": "10 Ni at 2.45 to 2.55 Å, 1 Cr at 2.54 Å and 1 Pt at 2.55 Å [cuboctahedron]", "Pt": "12 Ni (4 at 2.50 and 8 at 2.55 Å) [cuboctahedron]"}, "shortest_distances_of_other_pairs_Å": {"Cr–Pt": 3.54}, "lowest_mixture_of_other_formulas": [{"formula": "Ni", "share_of_atoms": 0.875}, {"formula": "CrPt", "space_group": "P4/mmm", "share_of_atoms": 0.125, "formation_energy_eV_per_atom": -0.477, "structure_is_from": "the Materials Project"}], "energy_above_that_mixture_meV_per_atom": 64}, "structure": {"cell": {"a": 5.002, "c": 7.078}, "sites": [["Cr", "1a", 0, 0, 0], ["Ni", "1b", 0, 0, 0.5], ["Ni", "1d", 0.5, 0.5, 0.5], ["Ni", "2e", 0, 0.5, 0.5], ["Ni", "2f", 0, 0.5, 0], ["Ni", "8r", 0.2488, 0.2488, 0.2592], ["Pt", "1c", 0.5, 0.5, 0]], "relaxed_in": "r²SCAN", "before_relaxation": {"source": "a calculated one from the Alexandria database", "space_group": "P4/mmm", "cell": {"a": 5.064, "c": 7.047}, "sites": [["Cr", "1a", 0, 0, 0], ["Ni", "1b", 0, 0, 0.5], ["Ni", "1d", 0.5, 0.5, 0.5], ["Ni", "2e", 0, 0.5, 0.5], ["Ni", "2f", 0, 0.5, 0], ["Ni", "8r", 0.246, 0.246, 0.2555], ["Pt", "1c", 0.5, 0.5, 0]]}}, "run_times": {"relaxation_and_ground_state": ["The learned potential PET-OMat, first guess at the structure, which DFT may not use (16 atoms): 9 s on 4 vCPUs (Intel Xeon).", "r²SCAN single point, 4 runs (16 atoms): from 26 s (256 k-points, light settings) to 58 s (256 k-points, spin-polarised, light settings) on 4 vCPUs (Intel Xeon), summing to 2.6 min.", "r²SCAN single point (16 atoms, 1,210 k-points, spin-polarised): 73 s on 16 vCPUs (Intel Xeon).", "r²SCAN relaxation (16 atoms, 216 k-points, spin-polarised, 6 steps): 21 s on 16 vCPUs (Intel Xeon).", "r²SCAN single point, 7 runs (spin-polarised): from 52 s (32 atoms, 128 k-points, light settings) to 7.0 min (32 atoms, 432 k-points) on 16 vCPUs (Intel Xeon), summing to 18 min.", "r²SCAN relaxation (32 atoms, 128 k-points, spin-polarised, 6 steps): 22 min on 16 vCPUs (Intel Xeon).", "r²SCAN single point with band energies (16 atoms, 1,210 k-points, bands at 144 k-points, spin-polarised): 2.5 min on 16 vCPUs (Intel Xeon).", "r²SCAN single point with density of states (16 atoms, 108 k-points, 864-point k-mesh for the density of states, spin-polarised): 30 s on 16 vCPUs (Intel Xeon).", "r²SCAN+SOC single point with density of states (16 atoms, 108 k-points, 864-point k-mesh for the density of states): 2.6 min on 16 vCPUs (Intel Xeon).", "Together these used 13 vCPU-hours."]}}